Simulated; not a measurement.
{"formula": "Bi2Cu2O2TeS", "space_group": "P4mm", "property": "elastic stiffness", "method": {"name": "r²SCAN, from the stresses under strains of about 1% with the atoms relaxed, at 0 K", "program": "dft", "known_error": "In our tests of r²SCAN on semiconductors and insulators without moments, the bulk modulus was typically 6% from the measured one (167 crystals), and the shear modulus 4%, mostly too high (57)."}, "notes": ["The constants are the independent ones, in Voigt's notation, with x along a and y in the plane of a and b.", "The first three moduli are a polycrystal's, as Hill's means of Reuss's and Voigt's bounds, and they give the sound speeds and the Debye temperature. The hydrostatic bulk modulus is a single crystal's, in the limit of zero pressure. The minimum conductivity is Cahill's estimate of what vibrations alone would carry in the same solid fully disordered, at high temperature, and isn't the crystal's.", "An elastically stable crystal can still have unstable vibrations.", "The values leave out spin–orbit coupling.", "The remaining notes are on the crystal's structure and ground state.", "r²SCAN binds monovalent Cu in oxides too weakly against divalent Cu and the metal, by about 0.1 eV for each Cu atom in our test against measurement. So it makes Cu₂O unstable against CuO and Cu, though the real one is stable.", "The ground state's two gaps alone don't show whether spin–orbit coupling has inverted the bands.", "r²SCAN puts Cu's and Ag's filled d levels too high, so such a compound's gap is typically 0.6 to 1.1 eV too narrow, and can close.", "With spin–orbit coupling a gap in r²SCAN is usually too narrow, unless the bands are inverted, so it needn't be nearer the real one than the gap without."], "structure": {"cell": {"a": 3.95, "c": 9.153}, "sites": [["Bi", "1a", 0, 0, 0], ["Bi", "1b", 0.5, 0.5, 0.2714], ["Cu", "2c", 0.5, 0, 0.6741], ["O", "2c", 0.5, 0, 0.1291], ["Te", "1a", 0, 0, 0.4708], ["S", "1b", 0.5, 0.5, 0.8112]], "relaxed_in": "r²SCAN", "starting_structure": "a calculated one from the Open Quantum Materials Database"}, "values": {"bulk_modulus_GPa": 80.3, "shear_modulus_GPa": 32.1, "young_modulus_GPa": 84.9, "poisson_ratio": 0.32, "elastically_stable": true, "elastic_constants_GPa": {"C11": 151, "C12": 54.8, "C13": 55.9, "C33": 101, "C44": 23.6, "C66": 41.9}, "density_g_per_cm3": 8.57, "hydrostatic_bulk_modulus_GPa": 78.8, "bulk_modulus_bounds_GPa": [78.8, 81.7], "shear_modulus_bounds_GPa": [30.6, 33.5], "universal_anisotropy_index": 0.52, "bulk_over_shear_modulus": 2.5, "young_moduli_along_x_y_z_GPa": [115, 115, 70.1], "linear_compressibilities_along_x_y_z_per_TPa": [3.09, 3.09, 6.51], "longitudinal_sound_speed_km_per_s": 3.79, "transverse_sound_speed_km_per_s": 1.94, "mean_sound_speed_km_per_s": 2.17, "debye_temperature_K": 247, "minimum_lattice_thermal_conductivity_W_per_m_K": 0.62}, "ground_state": {"method": "r²SCAN", "program": "dft", "energy_above_hull_meV_per_atom": 20, "magnetic_order": "none"}, "run_times": {"this_property": ["r²SCAN relaxation in a fixed cell for the elastic constants, 5 runs (8 atoms, 2,312 k-points): from 35 s (1 step) to 7.9 min (7 steps) on 16 vCPUs, summing to 23 min.", "r²SCAN single point for the elastic constants (8 atoms, 2,312 k-points): 20 s on 16 vCPUs (AMD EPYC).", "Together these used 6.2 vCPU-hours."]}}